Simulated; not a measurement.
{"formula": "Ta2Nb5Cr", "space_group": "Pbam", "property": "Bader charges", "method": {"name": "r²SCAN, with Bader's analysis of the density", "program": "our DFT code", "known_error": "In our tests on over 100 crystals, our DFT code's and VASP's mean charges of an element differed by 0.01 e in the median, and by about 0.3 e at most, in perchlorates, where our DFT code's match a calculation with all the electrons."}, "notes": ["Sites are numbered by element in the order of the structure's list, and are given only where an element's atoms differ by 0.05 e or more.", "A Bader charge is not an oxidation state: in a salt it's usually smaller, and in an alloy it also counts how the atoms share the space.", "Our own script averages the atoms' charges, and gives any maximum of the density on a bond between two like atoms of a non-metal or metalloid to those atoms.", "Electrons between the atoms, as in an electride, count as an atom's unless the density has a maximum there.", "The values leave out spin–orbit coupling.", "The remaining notes are on the crystal's structure and ground state.", "r²SCAN puts the magnetic metals Cr, Fe and Co too low in energy beside many of their compounds, so one that has been made can seem unstable, most of all where that element is among its competing phases.", "r²SCAN can give a metal moments that are too large, or that the real one lacks, and can choose the wrong order."], "caution": "The crystal's structure or ground state is in some doubt; see the notes after the results.", "structure": {"cell": {"a": 6.538, "b": 13.049, "c": 3.295}, "sites": [["Ta", "4g", 0.2467, 0.376, 0], ["Nb", "2b", 0, 0, 0.5], ["Nb", "4g", 0.2435, 0.125, 0], ["Nb", "4h", 0.0067, 0.7458, 0.5], ["Cr", "2d", 0, 0.5, 0.5]], "relaxed_in": "r²SCAN", "starting_structure": "a calculated one from the Alexandria database"}, "values": {"mean_charges_e": {"Ta": -0.1, "Nb": 0.08, "Cr": -0.21}, "charges_of_unlike_sites_e": {"Nb1": 0.02, "Nb2": 0.15, "Nb3": 0.04}, "mean_basin_volumes_Å3": {"Ta": 19.1, "Nb": 17.4, "Cr": 15.6}}, "ground_state": {"method": "r²SCAN", "program": "our DFT code", "energy_above_hull_meV_per_atom": 65, "magnetic_order": "antiferromagnetic"}, "notes_on_the_results": {"notes": ["The remaining notes are on the crystal's structure and ground state.", "In its magnetic order, a distortion shifts atoms by up to 0.01 Å, which is averaged out in the structure that is given."]}, "run_times": {"this_property": ["Our DFT code, r²SCAN single point with Bader charges (32 atoms, 180 k-points, spin-polarised): 3.1 min on 16 vCPUs (Intel Xeon)."]}}